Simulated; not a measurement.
{"formula": "Mg2Co2Al", "space_group": "Immm", "property": "relaxed structure and formation energy", "method": {"name": "r²SCAN", "program": "dft", "known_error": "On magnetic metals in our tests, it missed measured formation enthalpies by 0.08 eV per atom and volumes by 2% on average. Its competing phases and elements may have used any of our builds. Put on one zero, their energies agreed within 0.13 meV per atom in nine of ten, but about one magnetic run in fifty ended in another state."}, "notes": ["The hull is built from a list of measured and predicted phases of these elements, in the same method. Most of those were relaxed by a learned potential and then loosely by DFT, which in a few left the potential's cell as it was.", "In our tests the cohesive energies of 22 transition metals missed by 0.4 eV per atom on average, and a compound carries its elements' errors in proportion.", "The states at the Fermi level are averaged over about 0.1 eV.", "The formation energy is relative to hcp Mg, ferromagnetic fcc Co (lower in r²SCAN than its usual form) and fcc Al.", "Our list of phases has no other structure of this formula, so none was compared.", "r²SCAN puts the magnetic metals Cr, Fe and Co too low in energy beside many of their compounds, so one that has been made can seem unstable, most of all where that element is among its competing phases. In our tests, the formation energies of CoSb, Co₂P, Zr₂Co, HfCo₂, FeGe, FeSi and Cr₃Si lay about 0.1 to 0.2 eV per atom above measured ones, but those of Pt's alloys with Cr or Fe (CrPt₃, FePt, FePt₃ and Fe₃Pt) lay about as far below.", "r²SCAN can give a metal moments that are too large, or that the real one lacks, and can choose the wrong order."], "caution": "Some of these results are doubtful; see the notes after them.", "values": {"formation_energy_eV_per_atom": 0.02, "energy_above_hull_meV_per_atom": 235, "cohesive_energy_eV_per_atom": 3.27, "band_gap_eV": 0.0, "states_at_fermi_level_per_eV_per_atom": 0.41, "unenhanced_sommerfeld_coefficient_mJ_per_K2_per_mol_of_atoms": 0.97, "density_g_per_cm3": 4.16, "volume_Å3_per_atom": 15.43, "magnetic_order": "antiferromagnetic", "kind_of_order_is_decided_in_this_method": true, "net_moment_μB_per_formula_unit": 0.0, "dimensions_of_bonding": 3, "is_polar": false, "nearest_neighbours_Å": {"Co–Co": 2.36, "Co–Al": 2.4, "Mg–Co": 2.68}, "neighbours": {"Mg": "6 Co (2 at 2.68 and 4 at 2.79 Å), 4 Al (2 at 2.88 and 2 at 3.11 Å) and 5 Mg (1 at 3.00 and 4 at 3.31 Å)", "Co": "2 Co at 2.36 and 2.56 Å, 2 Al at 2.40 Å and 6 Mg (2 at 2.68 and 4 at 2.79 Å)", "Al": "4 Co at 2.40 Å and 8 Mg (4 at 2.88 and 4 at 3.11 Å) [distorted icosahedron]"}, "lowest_mixture_of_other_formulas": [{"formula": "CoAl", "space_group": "Pm-3m", "share_of_atoms": 0.4, "formation_energy_eV_per_atom": -0.537, "structure_is_from": "the Materials Project"}, {"formula": "Mg", "share_of_atoms": 0.4}, {"formula": "Co", "share_of_atoms": 0.2}], "energy_above_that_mixture_meV_per_atom": 235}, "structure": {"cell": {"a": 4.064, "b": 4.926, "c": 7.709}, "sites": [["Mg", "4i", 0, 0, 0.3055], ["Co", "4g", 0, 0.2601, 0], ["Al", "2b", 0, 0.5, 0.5]], "relaxed_in": "r²SCAN", "before_relaxation": {"source": "a guess, made by putting other elements into a known structure and scaling its cell", "space_group": "Immm", "cell": {"a": 3.558, "b": 5.449, "c": 8.25}, "sites": [["Mg", "4i", 0, 0, 0.2988], ["Co", "4g", 0, 0.2581, 0], ["Al", "2b", 0, 0.5, 0.5]]}}, "notes_on_the_results": {"notes": ["DFT reaches this structure both by itself and after a learned potential has taken the relaxation's first steps. No distortion of lower symmetry was looked for, except any that an order of spins or orbitals brings, so the crystal may be unstable against one.", "The crystal's relaxation moved far from the starting structure.", "Against the structure on which the magnetic orders were first compared, the lowest one's relaxation strains the crystal by up to 3.5% and shifts atoms by up to 0.05 Å."]}, "run_times": {"relaxation_and_ground_state": ["The learned potential PET-OMat, first guess at the structure, which DFT may not use (5 atoms): 10 s on 4 vCPUs (AMD EPYC).", "r²SCAN single point, 25 runs: from 6 s (5 atoms, 135 k-points, spin-polarised) to 26 s (5 atoms, 1,280 k-points, spin-polarised) on 4 vCPUs (AMD EPYC), summing to 5.9 min.", "r²SCAN single point, 26 runs (spin-polarised): from 6 s (10 atoms, 300 k-points, light settings) to 48 s (20 atoms, 480 k-points) on 16 vCPUs (AMD EPYC), summing to 5.4 min.", "r²SCAN relaxation, 16 runs (spin-polarised): from 10 s (5 atoms, 576 k-points, 6 steps) to 97 s (20 atoms, 480 k-points, 5 steps) on 16 vCPUs (AMD EPYC), summing to 6.1 min.", "r²SCAN relaxation (5 atoms, 192 k-points, spin-polarised, 8 steps): 16 s on 4 vCPUs (AMD EPYC).", "r²SCAN single point, 2 runs (5 atoms, spin-polarised, light settings): 3.1 min (648 k-points) and 3.2 min (576 k-points) on 4 vCPUs (AMD EPYC).", "r²SCAN single point with band energies (10 atoms, 960 k-points, bands at 250 k-points, spin-polarised): 23 s on 16 vCPUs (AMD EPYC).", "Together these used 4.0 vCPU-hours."]}}